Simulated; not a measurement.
{"formula": "La3MgBi5", "space_group": "P6_3/mcm", "property": "orbital make-up of the electronic states", "method": {"name": "r²SCAN+rVV10, with Löwdin's projections of the states", "program": "our DFT code", "known_error": "In our tests on 61 crystals, our DFT code and VASP agreed within 0.05 eV on a centre and 1 point on a share nine times in ten, but another choice of orbitals often changes a share by 10 to 60% of itself, and typically moves a centre by 0.1 eV, or by 0.3 for an early metal's d and 0.7 for a metal's p."}, "notes": ["Our DFT code projects the states on free atoms' orbitals, made orthogonal by Löwdin's method, and our own script averages over energy, so counts and shares are approximate.", "A shell's centre is the mean energy of the middle 80% of its filled states, over all its element's atoms, and its marks are the means around their 10% and 90% points. Its count includes its share of the bonds, so a formally empty shell has one too.", "Energies are from the Fermi level, and states are counted down to −12 eV, or −17 for La 5d, Bi 6s and Bi 6p. A shell may have gaps between its marks, so its centre is a mean and needn't be a level. Weight in a distant band can pull a mark far out, and the centre too.", "Densities of states are of both spins, and are converged to about 5%, except beside narrow peaks and in dips. Those at the Fermi level are averaged over about 0.1 eV, so beside a steep edge they take in its tail.", "The rest of the states lies in shells that aren't named, such as most elements' outer s, or in no orbital, as between the atoms. Most metals' empty p shells aren't projected on, so their neighbours' counts and shares take in part of that weight.", "The d shell of La is wide enough to take in part of the neighbours' states, so its weight in the filled states and at the Fermi level can be too high.", "The f shell of La is empty in the free atom, so its count is mixed in from other states, and its weight in the filled states and at the Fermi level depends much on the projection.", "These states are calculated without spin–orbit coupling, which would split Bi 6p."], "structure": {"cell": {"a": 9.807, "c": 6.537}, "sites": [["La", "6g", 0.38, 0, 0.25], ["Mg", "2b", 0, 0, 0], ["Bi", "4d", "1/3", "2/3", 0], ["Bi", "6g", 0.7349, 0, 0.25]], "relaxed_in": "r²SCAN+rVV10", "starting_structure": "a calculated one from the Materials Project"}, "values": {"filled_shells": {"La 5d": {"electrons_per_atom": 2.1, "centre_eV": null, "lower_mark_eV": null, "upper_mark_eV": -0.4}, "La 4f": {"electrons_per_atom": 0.2, "centre_eV": -1.09, "lower_mark_eV": -3.9, "upper_mark_eV": -0.2}, "Bi 6s": {"electrons_per_atom": 1.7, "centre_eV": -10.54, "lower_mark_eV": -11.3, "upper_mark_eV": -8.3}, "Bi 6p": {"electrons_per_atom": 3.6, "centre_eV": -2.06, "lower_mark_eV": -3.9, "upper_mark_eV": -0.5}}, "states_at_the_fermi_level_per_eV_per_atom": 0.57, "mean_states_per_eV_per_atom_in_ranges_from_the_fermi_level": {"−1.5 to 0 eV": 0.73, "−0.3 to 0 eV": 0.57, "0 to 0.3 eV": 0.5, "0 to 1.5 eV": 0.36}, "shares_at_the_fermi_level_percent": {"Bi 6p": 67, "La 5d": 20, "La 4f": 7, "Bi 6s": 1, "the rest": 4}, "states_at_the_fermi_level_per_eV_per_atom_of_its_element": {"La 5d": 0.35, "La 4f": 0.13, "Bi 6s": 0.012, "Bi 6p": 0.69}}, "ground_state": {"method": "r²SCAN+rVV10", "program": "our DFT code", "energy_above_hull_meV_per_atom": 46, "magnetic_order": "none"}, "notes_on_the_results": {"notes": ["Part of La 5d lies far down, among the s bands, which pull its lower mark down to −8.3 eV, and can pull its centre too, which comes out at −2.21 eV, so neither is given as a value.", "Within 1.5 eV of the Fermi level the density of states, per eV and atom and averaged over about 0.1 eV, is highest (0.97) at the upper end of that range. Within 1.5 eV of the Fermi level it is lowest (0.11) at +1.00 eV."]}, "run_times": {"this_property": ["Our DFT code, r²SCAN+rVV10 single point with density of states (18 atoms, 150 k-points, 640-point k-mesh for the density of states): 43 s on 16 vCPUs (AMD EPYC)."]}}